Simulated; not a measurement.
{"title": "A matched pair for the selective deposition of Mo: MoCl₅, with PhSH as the inhibitor, on Mo(110) and on SiO₂", "precursor": "MoCl₅ [molybdenum pentachloride]", "inhibitor": "PhSH [benzenethiol]", "co-reactant": "H₂ [hydrogen]", "series": ["Selective deposition: MoCl₅ [molybdenum pentachloride], after each inhibitor, on two surfaces. The first is bare Mo(110), and the second is amorphous SiO₂ with 4.1 OH per nm²"], "method": "Plane-wave PAW DFT, on periodic slabs. Learned potentials quenched any glass and proposed the poses and paths, and r²SCAN+rVV10 refined the lowest, so it gives the structures, bond lengths and charges. The other functionals' energies are single points on those structures, with hybrids only where the slab has a gap. A lower pose or path may exist, and only a few sorts of first reaction were searched. On a layer those were up to three sorts at what is left of the surface, and one attack on the inhibitor.", "known_errors": "Such calculations failed our test of whether they predict a measured selectivity. A kinetic rule, which we fixed beforehand, turned their energies into a call of growth on one surface, on the other, or with no selectivity. It was right for 22 of 50 published cases (44%), where always saying “no selectivity” is right for 25. Of the 25 selective cases it got 6 and had 3 backwards, and it called 9 of the other 25 selective. Where all the functionals agreed it was right for 19 of 38. On 24 further cases it got 11, as does that same guess. This tests the slabs, the energies and that rule together, and says nothing of any one energy's accuracy. The simpler comparisons of rates that are given here weren't tested themselves, and neither they nor the methods' agreement should be read as a forecast of whether or where a film grows. Each surface is one small, ideal patch, which is taken to stay as it is. A rate is that of the most reactive site that was found, however scarce, so a face with few such sites can seem as reactive as one with many. Steps, grain boundaries, dirt, later reactions, the precursor's decomposition in the gas and the growth of nuclei are left out, so a ratio of first steps' rates isn't a film's selectivity. This method's transition states missed our check against measurements: r²SCAN+rVV10 put 18 of 19, mostly of small molecules on silicon and metals, lower against the gas than experiments do, and was off by 0.38 eV on average (76% of their mean size, or 3.7 decades in a rate at 250 °C), and rev-vdW-DF2 by 0.30 eV (59%). A second check judged r²SCAN+rVV10's mean errors by pass marks that we fixed beforehand. Its measurements are mostly of small molecules, and its desorptions mostly of weakly bound ones, near 200 K. The 55 free-energy barriers to desorption from metals were 22% off, mostly too high, which passes, but is no better than guessing one value for all (rev-vdW-DF2 was 30% off, mostly too low, and misses). Without Au and Ag r²SCAN+rVV10's error is 32%, which would miss. The 31 on bare oxides and graphite were 18% off, which passes (rev-vdW-DF2 was 29% off, and misses). The 20 prefactors of desorption were 1.5 decades off, mostly too high, which only just passes, but is no better than guessing one value for all. The 16 free-energy barriers to a first reaction on metals were 26% off, mostly too low, which misses (rev-vdW-DF2 was 26% off, mostly too low, and misses). The 14 free-energy barriers to a layer's decomposition on metals were 51% off, mostly too high, which misses, and is no better than guessing one value for all (rev-vdW-DF2 was 50% off, and misses). The worst was four times too high, in a perfect layer that left its fragments no free site, and 3 more layers gave no value. The 10 chances that a precursor reacts at a collision were 4.2 decades off, too high in 8, which misses, and is no better than guessing one value for all (rev-vdW-DF2 was 4.0 decades off, too high in 8, and misses). About half of those references are our estimates from the dose that saturates a face, whereas the calculation is for its best site. The 12 chances that H₂ or CH₄ reacts at a collision with a metal were 1.6 decades off, too high in 12, which passes (rev-vdW-DF2 was 1.0 decades off, too high in 10, and passes). The 43 full layers' densities were 27% off, which misses. On metals the outcome was right for 42 of 43 molecules that react on heating, and 18 of 27 that leave whole, which misses. Another 5 of its slowest cases hadn't ended. No rate was checked for a precursor of Mo, Ru or Hf, on a native oxide, or for any precursor on a layer. The SiO₂ slab isn't in its lowest form. The values here count from the slab as it was prepared, unless they say otherwise.", "definitions": "Energies are electronic ones, in eV, with no zero-point term. A binding energy, a top and a reaction energy count from the surface and the molecule apart, and are negative where they lie lower. A reaction's top is its highest saddle, or what stands in for one, and its products may lie higher still. Its barrier is that top above the whole molecule's bound state, as it's given. No barrier was searched between that state and the gas or a path's start, so the desorption barrier is taken as the binding's size. A reaction's values are those of the site where its path was followed, and its product may lie lower at another. A table of the fastest reaction's rates takes each method's own fastest at each temperature. But on a layer each reaction's way in from the gas was followed too, and gives the top where it's the harder step. A layer's loss counts from the intact layer, with any co-reactant apart. It's that of one of the better-held molecules, so a weaker one may go sooner, and the last ones later. A method that has no value for it is given r²SCAN+rVV10's in the fates. Those and the uptakes are a freshly dosed layer's, before any co-reactant. A star marks what is bound to the surface, and ·H a molecule or ligand that has taken up a hydrogen.", "rates": {"about": "Rates are by transition-state theory, from each named method's energies on r²SCAN+rVV10's structures, with a value for each temperature. The spread is the range of the methods' logarithms. rev-vdW-DF2 and optB88-vdW are close kin, so their agreement shows little. Gases are ideal, with their translation, rigid rotation, symmetry number and spin. Calculated vibrations are r²SCAN+rVV10's harmonic ones, of the whole molecule and of the surface's light atoms that it engages. A small imaginary one counts as real, and any under 50 cm⁻¹ is raised to that. Vibrations from the clean face are r²SCAN+rVV10's harmonic ones for the same sort of state without the inhibitor, so they leave out any entropy that crowding takes. Estimated vibrations come from a rule of ours, which turns a gas's rigid motions into soft vibrations and is fitted to calculated ones, so their prefactors are only typical ones. On 919 calculated states, most of them outside that fit, it misses the free energy's thermal part by 12% on average (about 13-fold in a rate at 280 °C), and by far more with bulky ligands, so it's shifted to match a like calculated state where there is one. Every site is taken to cover 0.2 nm², to match the calculated one, to ignore its neighbours and to trap each molecule that strikes it while it's empty. Desorption follows from that by detailed balance. “At once” marks a constant over kT/h, about 10¹³ s⁻¹, where this theory fails and no spread is given. A reaction's rate is how fast an unreacted site is converted for good, if that were its only reaction. A product can fall back until its by-product leaves, or until a further step uses it up, which is assumed to take a second. Only the time that a site spends unreacted is counted, so a rate can exceed that step's. A reaction with no barrier, whose product lies below the bound molecule, is taken straight from the gas, with no wait as that molecule, so its rate is an upper limit. A layer's group that leaves as a molecule counts as lost only once it's in the gas. An H atom that splits off an arriving molecule on a metal is assumed not to return. The rate includes the wait for a molecule, so it can't exceed the collisions, and methods that all reach that limit may still differ on the barrier. Tunnelling, other conformers and a weakly bound molecule's free gliding are left out, so the spread isn't the whole error. These are single steps on an ideal face, and not rates of growth.", "celsius": [250, 400, 550], "pressures_Pa": {"precursor": 10, "inhibitor": 100, "co-reactant": 100}}, "surfaces": {"Mo(110)": {"is": "bare Mo(110)", "work_function_eV": {"r²SCAN+rVV10": 4.74}}, "SiO₂": {"is": "amorphous SiO₂ with 4.1 OH per nm²", "note": "This is one patch of 1.5 nm² of one glass, whose sites differ from each other and from other patches'. It has strained small rings, and hollows about 5 Å deep.", "slab's_band_edges_from_the_vacuum_eV": {"r²SCAN+rVV10": {"highest_filled": -8.15, "lowest_empty": -1.93}, "HSE06-D3(BJ)": {"highest_filled": -9.09, "lowest_empty": -1.75}}}}, "precursor_on_the_clean_surfaces": {"Mo(110)": {"cell": "1.12 nm², 64 atoms before the gas, 3×3 k-points and 510 eV", "doubts": ["Some of these results are doubtful; see the notes after them."], "whole_molecule": {"held_by": "4 bonds between its Mo and the face's Mo and 8 bonds between its Cl and the face's Mo", "shortest_distances_Å": {"its Mo to the face's Mo": 2.58, "its Cl to the face's Mo": 2.41}, "its_most_stretched_bond": "Mo–Cl, by 16%", "bader_charge_of_the_bound_molecule_e": -1.8, "binding_energy_eV": {"r²SCAN+rVV10": -6.78, "rev-vdW-DF2": -6.31, "optB88-vdW": -6.23, "spread": "0.55 eV (8%)"}, "vibrations": "calculated", "desorption": {"log10_prefactor_per_second_at_400_C": 17.4, "log10_rate_constant_per_second": {"r²SCAN+rVV10": [-46.6, -32.3, -23.3], "rev-vdW-DF2": [-42.0, -28.8, -20.4], "optB88-vdW": [-41.3, -28.2, -19.9], "spread": [5.3, 4.1, 3.4]}}}, "fastest_reaction_by_r²SCAN+rVV10_at_400_C": {"equation": "MoCl₅ → MoCl₄* + Cl*", "doubts": ["Some of these results are doubtful; see the notes after them."], "sort": "scission of its Mo–Cl bond", "bader_charge_of_the_gas's_atoms_at_its_end_e": -2.19, "vibrations": "calculated", "notes_on_the_results": {"doubts": ["No barrier was found on the path to its product, so its rate is an upper limit."]}}, "log10_rate_of_the_fastest_reaction_per_site_per_second": {"r²SCAN+rVV10": [4.1, 4.1, 4.0], "rev-vdW-DF2": [4.1, 4.1, 4.0], "optB88-vdW": [4.1, 4.1, 4.0], "spread": [0.0, 0.0, 0.0]}, "notes_on_the_results": {"doubts": ["The search for poses also met a reacted state (MoCl₅ → MoCl₃* + Cl* + Cl*) at about -7.7 eV in r²SCAN+rVV10, below the bound molecule and every product on the surface that is given. No path to it is given, so the molecule may be held more firmly than these values and rates suggest."]}}, "SiO₂": {"cell": "1.45 nm², 101 atoms before the gas, 1×1 k-points and 540 eV", "whole_molecule": {"held_by": "1 bond between its Mo and the face's O and 1 hydrogen bond between its Cl and the face's H", "shortest_distances_Å": {"its Mo to the face's O": 2.28, "its Cl to the face's H": 2.11}, "bader_charge_of_the_bound_molecule_e": -0.04, "binding_energy_eV": {"r²SCAN+rVV10": -1.08, "rev-vdW-DF2": -0.9, "optB88-vdW": -1.18, "HSE06-D3(BJ)": -1.15, "spread": "0.28 eV (26%)"}, "vibrations": "calculated", "desorption": {"log10_prefactor_per_second_at_400_C": 17.6, "log10_rate_constant_per_second": {"r²SCAN+rVV10": [8.3, 10.4, 11.7], "rev-vdW-DF2": [10.0, 11.7, 12.8], "optB88-vdW": [7.4, 9.7, 11.1], "HSE06-D3(BJ)": [7.6, 9.9, 11.3], "spread": [2.6, 2.0, 1.7]}}}, "fastest_reaction_by_r²SCAN+rVV10_at_400_C": {"equation": "O–H* + MoCl₅ → O–MoCl₄* + HCl", "doubts": ["Some of these results are doubtful; see the notes after them."], "sort": "exchange of its Cl with the face's O–H", "lengths_at_its_top_Å": {"O–H, parting": 1.83, "H–Cl, forming": 1.31, "Mo–O, forming": 1.96}, "barrier_eV": {"r²SCAN+rVV10": 0.66, "rev-vdW-DF2": 0.6, "optB88-vdW": 0.56, "HSE06-D3(BJ)": 0.64, "spread": "0.10 eV (15%)"}, "top_eV": {"r²SCAN+rVV10": -0.41, "rev-vdW-DF2": -0.31, "optB88-vdW": -0.62, "HSE06-D3(BJ)": -0.51, "spread": "0.31 eV (76%)"}, "reaction_energy_with_the_by_product_in_the_gas_eV": {"r²SCAN+rVV10": -0.2, "rev-vdW-DF2": -0.15, "optB88-vdW": -0.4, "HSE06-D3(BJ)": -0.35, "spread": "0.25 eV (125%)"}, "the_same_with_the_product_settled_to_a_lower_form_which_the_rates_do_not_use_eV": {"r²SCAN+rVV10": -0.67, "rev-vdW-DF2": -0.5, "optB88-vdW": -0.65, "HSE06-D3(BJ)": -0.72, "spread": "0.22 eV (33%)"}, "desorption_barrier_of_the_by_product_eV": {"r²SCAN+rVV10": 0.34, "rev-vdW-DF2": 0.31, "optB88-vdW": 0.4, "HSE06-D3(BJ)": 0.37, "spread": "0.09 eV (26%)"}, "vibrations": "calculated", "log10_prefactor_per_second_at_400_C": 13.3, "notes_on_the_results": {"doubts": ["Another proposed path, which might be lower, came to nothing in DFT."]}}, "log10_rate_of_the_fastest_reaction_per_site_per_second": {"r²SCAN+rVV10": [3.1, 2.3, 1.8], "rev-vdW-DF2": [2.2, 1.6, 1.2], "optB88-vdW": [4.1, 3.7, 3.1], "HSE06-D3(BJ)": [3.8, 3.0, 2.4], "spread": [1.9, 2.1, 1.9]}, "other_reactions": [{"equation": "MoCl₅ → MoCl₄* + Cl*", "no_result": "DFT followed it, but its top, its product or its rate was unsound, so its values are left out. As calculated it wasn't clearly faster than those that are given, though it might be."}]}}, "inhibitor_on_the_clean_surfaces": {"Mo(110)": {"cell": "1.12 nm², 64 atoms before the gas, 3×3 k-points and 510 eV", "whole_molecule": {"held_by": "3 bonds between its S and the face's Mo and 9 bonds between its C and the face's Mo", "shortest_distances_Å": {"its S to the face's Mo": 2.43, "its C to the face's Mo": 2.19}, "its_most_stretched_bond": "C–C, by 5%", "bader_charge_of_the_bound_molecule_e": -1.35, "binding_energy_eV": {"r²SCAN+rVV10": -3.8, "rev-vdW-DF2": -3.43, "optB88-vdW": -3.12, "spread": "0.68 eV (18%)"}, "vibrations": "calculated", "desorption": {"log10_prefactor_per_second_at_400_C": 19.4, "log10_rate_constant_per_second": {"r²SCAN+rVV10": [-17.2, -9.0, -3.8], "rev-vdW-DF2": [-13.7, -6.2, -1.6], "optB88-vdW": [-10.7, -3.9, 0.3], "spread": [6.5, 5.1, 4.1]}}}, "fastest_reaction_by_r²SCAN+rVV10_at_400_C": {"equation": "PhSH → SPh* + H*, by S–H scission", "doubts": ["Some of these results are doubtful; see the notes after them."], "sort": "scission of its S–H bond", "bader_charge_of_the_gas's_atoms_at_its_end_e": -1.98, "vibrations": "calculated", "notes_on_the_results": {"doubts": ["No barrier was found on the path to its product, so its rate is an upper limit."]}}, "log10_rate_of_the_fastest_reaction_per_site_per_second": {"r²SCAN+rVV10": [5.3, 5.3, 5.2], "rev-vdW-DF2": [5.3, 5.3, 5.2], "optB88-vdW": [5.3, 5.3, 5.2], "spread": [0.0, 0.0, 0.0]}, "other_reactions": [{"equation": "PhSH → S* + C₆H₅* + H*, in which further bonds part too", "r²SCAN+rVV10": {"top_eV": -3.26}, "notes_on_the_results": {"doubts": ["Bonds other than its own changed too, and the energies include that."]}}]}, "SiO₂": {"cell": "1.45 nm², 101 atoms before the gas, 1×1 k-points and 540 eV", "whole_molecule": {"held_by": "1 hydrogen bond between its S and the face's H and 1 hydrogen bond between its H and the face's O", "shortest_distances_Å": {"its S to the face's H": 2.16, "its H to the face's O": 2.23}, "bader_charge_of_the_bound_molecule_e": 0.07, "binding_energy_eV": {"r²SCAN+rVV10": -0.94, "rev-vdW-DF2": -0.9, "optB88-vdW": -1.17, "HSE06-D3(BJ)": -1.11, "ωB97M-V": -0.98, "spread": "0.27 eV (29%)"}, "vibrations": "calculated", "desorption": {"log10_prefactor_per_second_at_400_C": 17.2, "log10_rate_constant_per_second": {"r²SCAN+rVV10": [9.5, 11.2, 12.3], "rev-vdW-DF2": [9.9, 11.6, 12.6], "optB88-vdW": [7.3, 9.5, 10.9], "HSE06-D3(BJ)": [7.9, 10.0, 11.3], "ωB97M-V": [9.1, 10.9, 12.0], "spread": [2.6, 2.1, 1.7]}}}, "fastest_reaction_by_r²SCAN+rVV10_at_400_C": {"equation": "OH* + PhSH → SPh* + H₂O", "sort": "condensation of its S–H with the face's O–H group", "lengths_at_its_top_Å": {"S–H, parting": 1.93, "Si–O, parting": 1.78, "H–O, forming": 1.03, "Si–S, forming": 2.59}, "barrier_eV": {"r²SCAN+rVV10": 1.83, "rev-vdW-DF2": 1.8, "optB88-vdW": 1.93, "HSE06-D3(BJ)": 1.87, "ωB97M-V": 1.96, "spread": "0.16 eV (9%)"}, "top_eV": {"r²SCAN+rVV10": 0.89, "rev-vdW-DF2": 0.91, "optB88-vdW": 0.76, "HSE06-D3(BJ)": 0.76, "ωB97M-V": 0.98, "spread": "0.22 eV (25%)"}, "reaction_energy_with_the_by_product_in_the_gas_eV": {"r²SCAN+rVV10": 0.26, "rev-vdW-DF2": 0.22, "optB88-vdW": 0.11, "HSE06-D3(BJ)": 0.05, "ωB97M-V": 0.19, "spread": "0.21 eV (81%)"}, "desorption_barrier_of_the_by_product_eV": {"r²SCAN+rVV10": 0.32, "rev-vdW-DF2": 0.23, "optB88-vdW": 0.28, "HSE06-D3(BJ)": 0.21, "ωB97M-V": 0.27, "spread": "0.11 eV (34%)"}, "vibrations": "calculated", "log10_prefactor_per_second_at_400_C": 11.0}, "log10_rate_of_the_fastest_reaction_per_site_per_second": {"r²SCAN+rVV10": [-10.4, -8.4, -7.0], "rev-vdW-DF2": [-10.6, -8.5, -7.1], "optB88-vdW": [-9.2, -7.4, -6.2], "HSE06-D3(BJ)": [-9.2, -7.4, -6.3], "ωB97M-V": [-11.3, -9.1, -7.6], "spread": [2.1, 1.7, 1.4]}, "other_reactions": [{"equation": "PhSH → SPh* + H*, by S–H scission, opening one of the face's Si–O bonds", "r²SCAN+rVV10": {"top_eV": 0.58}, "notes_on_the_results": {"doubts": ["At 400 °C its product mostly falls back."]}}]}}, "inhibitor_layers": {"SiO₂": {"no_layer": "No layer was built, since by r²SCAN+rVV10 the whole molecule leaves within a second even at 100 °C, and no reaction that was found would leave a lasting product within an hour at 1 kPa and up to 400 °C."}}, "precursor_on_a_layer_with_one_molecule_missing": {"Mo(110)": {"cell": "1.54 nm², with 112 atoms in the slab and its layer, 2×2 k-points and a cutoff of 510 eV", "not_searched": ["No further reaction was searched, since in the learned potential the precursor reacts freely with the face itself."], "whole_molecule": {"held_by": "bonding of its Mo to the face's Mo and bonding of its Cl to the face's Mo", "shortest_distances_Å": {"its Cl to the face's Mo": 2.5, "its Mo to the face's Mo": 2.55}, "height_of_its_Mo_above_the_undisturbed_layer's_highest_heavy_atom_Å": -0.1, "bader_charge_of_the_bound_molecule_e": -1.99, "binding_energy_eV": {"r²SCAN+rVV10": -7.04, "rev-vdW-DF2": -6.48, "optB88-vdW": -6.41, "spread": "0.63 eV (9%)"}, "vibrations": "estimated", "desorption": {"log10_prefactor_per_second_at_400_C": 18.1, "log10_rate_constant_per_second": {"r²SCAN+rVV10": [-48.4, -33.6, -24.2], "rev-vdW-DF2": [-43.1, -29.4, -20.8], "optB88-vdW": [-42.4, -28.9, -20.4], "spread": [6.0, 4.7, 3.8]}}}, "fastest_reaction_by_r²SCAN+rVV10_at_400_C": {"equation": "MoCl₅ → its products* (Mo–Cl parted)", "doubts": ["Some of these results are doubtful; see the notes after them."], "sort": "the reaction of a pose as DFT relaxed it", "vibrations": "estimated", "notes_on_the_results": {"doubts": ["No barrier was found on the path to its product, so its rate is an upper limit.", "That nothing hinders its way from the gas is the learned potential's finding alone."]}}, "log10_rate_of_the_fastest_reaction_per_site_per_second": {"r²SCAN+rVV10": [4.1, 4.1, 4.0], "rev-vdW-DF2": [4.1, 4.1, 4.0], "optB88-vdW": [4.1, 4.1, 4.0], "spread": [0.0, 0.0, 0.0]}, "other_reactions": [{"equation": "MoCl₅ → MoCl₄* + Cl*", "r²SCAN+rVV10": {"top_eV": -6.95}, "notes_on_the_results": {"doubts": ["At 400 °C its product mostly falls back."]}}]}}, "run_times": {"about": "Measured hours of all the calculations that this pair draws on, most of which other records share. A card is a GPU.", "programs": ["dft", "dft", "PET-MAD-S 1.6.0", "simple-dftd3 1.7"], "r²SCAN+rVV10": {"core_hours": 933.47}, "rev-vdW-DF2": {"core_hours": 100.24}, "optB88-vdW": {"core_hours": 99.32}, "HSE06-D3(BJ)": {"core_hours": 1.54, "card_hours": 0.1}, "ωB97M-V": {"core_hours": 0.38, "card_hours": 0.07}, "searches, and other runs": {"core_hours": 232.31, "card_hours": 0.14}}}